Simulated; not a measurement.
{"formula": "TiO2", "space_group": "P4_2/mnm", "property": "point defect", "of": {"defect": "Cu on Ti's site"}, "method": {"name": "r²SCAN supercell at one k-point, searched from several starting structures in PBEsol, corrected for its size, and set against HSE06's band edges, with the energies of the states that are stable or nearly so from a larger supercell of 192 atoms", "program": "VASP 6.6.1, with our DFT code for the band edges and the permittivity, and pydefect 0.10.1 for the correction", "known_error": "Twenty-nine levels of Ti to Cu, nearly all in tetrahedral semiconductors, were 0.2 eV from measured ones on average, but both in gaps of over 3.5 eV were 0.8 too high; formation energies were 0.5 eV off for Schottky and Frenkel pairs, nearly all in halides, and a like calculation of neutral oxygen vacancies was 0.8 eV off; those tests had no larger supercell. This method failed a later check on 3d metals on a host atom's site, though it would have passed without the cases in Ge. It missed 8 of 35 measured levels, and we allowed at most a fifth. With each missed one put at a band edge, it was off by 19% of the gap on average, and a guess of mid-gap by 23%. That leaves out 10 more, which it hadn't been run for. Of the 19 in hosts other than Ge it missed 1, and was off by 10%, against that guess's 24%."}, "notes": ["Where Cu has a partly filled d or f shell, its levels are less sure, since r²SCAN misplaces such a shell.", "Each charge's spin was chosen at a k-point that splits degenerate levels, and in PBEsol unless another came close there, so a higher one may be the true one. Only the nearest neighbours are listed, so longer bonds may be left out. In such a compound of Ti, HSE06's gap may be too wide as well as too narrow, and the levels' depths err with it. The edges' error also passes into the formation energies of charged states, and of those with a shallow or localised carrier.", "The remaining notes are on the crystal's structure and ground state.", "A real form can lie above another if it is made at high pressure or temperature. DFT can also misrank two forms, as r²SCAN puts rutile above anatase, and hcp Co above bcc.", "The gap in r²SCAN is typically 20 to 30% too narrow, by our tests."], "caution": "Some of these results are doubtful; see the notes after them.", "structure": {"cell": {"a": 4.597, "c": 2.954}, "sites": [["Ti", "2a", 0, 0, 0], ["O", "4f", 0.3046, 0.3046, 0]], "relaxed_in": "r²SCAN", "starting_structure": "a measured one from the Crystallography Open Database"}, "values": {"host_band_gap_eV": 3.38, "stable_charges": [0, -1, -2, -3], "further_charges_may_be_stable": true, "transition_levels": [{"charges": "0/-1", "above_valence_band_eV": null, "below_conduction_band_eV": null}, {"charges": "-1/-2", "above_valence_band_eV": 1.37, "below_conduction_band_eV": 2.01}, {"charges": "-2/-3", "above_valence_band_eV": 2.39, "below_conduction_band_eV": 0.99}], "formation_energy_with_fermi_level_at_valence_band_top_eV": {"0": null, "-1": 3.08, "-2": 4.45, "-3": 6.84}, "formation_energy_with_fermi_level_in_mid_gap_eV": 1.07, "growth_for_these_energies": {"favours_the_defect": "most", "chemical_potentials_from_elements_at_0_K_eV": {"Cu": -0.44, "Ti": -7.74}, "in_equilibrium_with": ["O₂ gas at 1000 K and 1 bar", "solid CuO from the Materials Project"]}, "unpaired_electrons": {"-1": 2, "-2": 1, "-3": 0}, "capture_of_a_carrier": {"charge_before": -1, "captures": "electron", "zero_phonon_line_eV": 2.01, "relaxation_energy_eV": 0.66, "mean_phonon_energy_meV": 79, "huang_rhys_factor": 8.3, "classical_barrier_to_nonradiative_capture_eV": 0.7, "emission_peak_if_radiative_eV": 1.36, "emission_width_at_300_K_eV": 0.56}}, "ground_state": {"method": "r²SCAN", "program": "our DFT code", "energy_above_hull_meV_per_atom": 14, "magnetic_order": "none"}, "notes_on_the_results": {"notes": ["Charges from −1 to −3 were calculated, in a supercell of 78 atoms whose images lie 9.7 Å apart. There, at one mean-value k-point, away from Γ, VASP relaxed twelve defect structures with PBEsol, and then, with r²SCAN, the best at each charge that the defect held. A relaxation stops, often at its first step in the second functional, once it is predicted to gain under 4 meV more in the first or 8 meV in the second, and that gain is counted. One that runs out of steps may have up to 50 meV left. The size correction (after Kumagai and Oba) uses a static permittivity of over 200.", "Aligned by the mean electrostatic potential, HSE06's valence-band top lies 0.62 eV below r²SCAN's, and its conduction-band bottom 0.57 eV above r²SCAN's, whose gap is 2.19 eV with the supercell's settings. Unless it is said below, a deep level stays put while those edges move, so its depth changes by that edge's shift.", "With r²SCAN, VASP also relaxed the states that are stable or nearly so in a larger supercell, of 192 atoms whose images lie 13.0 Å apart, and corrected them likewise. That changed their energies by +0.01 eV at −1, +0.07 eV at −2 and +0.14 eV at −3. The results include those changes, while the structures, the relaxation that follows a capture and any other state's energy are the first cell's. Counting from the valence-band top, the first cell alone gave (0/−1) not settled; (−1/−2) at 1.30 eV; (−2/−3) at 2.32 eV.", "The level (0/−1) isn't given: a further hole may well be held like the one before it, but this method can't show how deeply. It isn't known whether the defect can turn positive.", "At a charge of −3, it has 6 O at 2.01 to 2.10 Å, where Ti had 6 O at 1.95 to 1.98 Å. At a charge of −2, with one unpaired electron and 60% of the atoms' spin on one Cu, it has 6 O at 2.00 to 2.07 Å, where Ti had 6 O at 1.95 to 1.98 Å. At a charge of −1, with two unpaired electrons and 50% of the atoms' spin on one Cu, it has 6 O at 1.98 Å, where Ti had 6 O at 1.95 to 1.98 Å.", "At a charge of −1 the defect can capture an electron from the conduction-band bottom, which frees 2.01 eV. The atoms then move, by 0.9 amu^½ Å in mass-weighted distance, and give 0.66 eV to phonons, so the emission peaks at 1.36 eV. Of that relaxation, 0.30 eV is the correction for the cell's size, mostly for the ions' polarisation beyond it. The motion and its forces are only those within the cell. By the forces that set off that motion, the phonons' mean energy is 79 meV, and so the Huang–Rhys factor is 8.3. That makes the band 0.54 eV wide at half its height in the cold, and 0.56 eV at 300 K. The two states' parabolas cross 0.70 eV up, which is the classical barrier to capture without light. Any error in HSE06's gap passes into these energies. Stiff modes rule the phonons' mean energy, so the Huang–Rhys factor is a lower bound. This isn't the light of a transition within Cu's own d or f shells, which wasn't calculated. In our tests in GaN, this method's emission peaks were 0.15 to 0.9 eV too low.", "These numbers aren't settled, and are only for information. With the Fermi level at the valence-band top, the formation energy came out at 3.08 eV or less at a charge of 0. A bound isn't a run's energy, but that of the next charge with a weakly bound carrier added.", "O₂ is taken as no richer than at 1000 K and 1 bar, and all else is at 0 K. With the Fermi level less than 1.16 eV below the conduction-band bottom its energy is below zero, so it would form until it had pushed the Fermi level back.", "The functionals r²SCAN, HSE06 and DD-RSH-CAM agree that this defect can turn negative (an acceptor level), but not on its charges: in r²SCAN and HSE06 it is stable at a charge of 0, −1, −2 and −3; in DD-RSH-CAM at 0, −1 and −2. A level counts here however deep it is, and needn't dope the crystal. Further charges may be stable in each. Of the levels that can be compared, (−1/−2) differs most: r²SCAN, HSE06 and DD-RSH-CAM put it 41%, 28% and 24% of the way up their gaps, and differ by 17% of the gap. Levels that aren't settled in r²SCAN, HSE06 or DD-RSH-CAM are left out of this comparison, and the functionals may differ more on those. These results aren't independent: each hybrid starts from r²SCAN's structures and spins and tries no other charge, and r²SCAN takes HSE06's band edges.", "Across a series of dopants on Ti's site in this crystal, r²SCAN, HSE06 and DD-RSH-CAM mostly agree on the trend of the levels that all three give as values. Among 10 dopants, 41 pairs of those levels have the same charges and lie at least 5% of the gap apart in some functional, and all three put 37 of these pairs in the same order. That leaves out any level that one of them doesn't settle, on which they may agree less. On whether a dopant can turn positive, negative, both or neither anywhere in the gap, they agree for 12 of the 13 whose stable charges all three give.", "The remaining notes are on the crystal's structure and ground state.", "The crystal lies 14 meV per atom above another structure of this formula, a measured one (COD 7206075) in space group I4_1/amd."]}, "run_times": {"this_property": ["Our DFT code, r²SCAN single point (6 atoms, 144 k-points): 5 s on 4 vCPUs (AMD EPYC).", "Our DFT code, HSE06 single point with band energies (6 atoms, 200 k-points, bands at 3 k-points): 17 s on 16 vCPUs (AMD EPYC).", "Our DFT code, r²SCAN single point with band energies (6 atoms, 490 k-points, bands at 4 k-points): 9 s on 4 vCPUs (Intel Xeon).", "Our DFT code, r²SCAN DFPT Γ-point phonons, permittivity and Born charges with their ground state (6 atoms, 216 k-points, further k-points of its own for the field's response): 23 s on 4 vCPUs (AMD EPYC).", "Our DFT code, r²SCAN DFPT Γ-point phonons with their ground state (6 atoms, 882 k-points): 14 s on 16 vCPUs (AMD EPYC).", "pydefect, finite-size charge corrections, 20 runs: 2 to 3 s each on 4 vCPUs (AMD EPYC), summing to 50 s.", "Its runs, timed or not, include those on the perfect crystal, and any on an element, but not those behind its hull of competing phases."]}}